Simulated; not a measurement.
{"formula": "RbI", "space_group": "Fm-3m", "property": "the electronic and static permittivities, Born charges and optical vibrations at Γ", "method": {"name": "the dielectric response, starting from the crystal as relaxed in PBE", "program": "our DFT code", "run_in": "PBE", "as_run": ["Our DFT code calculated the response to a field and the vibrations at Γ by perturbation theory in PBE, for the relaxed crystal."], "by_quantity": ["birefringence: PBE, of the electrons alone, at long wavelengths; in size", "refractive index: PBE, of the electrons alone, at long wavelengths"], "in_general": "Perturbation theory gives the electronic permittivity and, except in most magnets, the Born charges. Where it can't take the ground state's functional, another stands in. Harmonic vibrations give the ions' part. Against measurements, r²SCAN's electronic permittivity was typically 5% off (HSE06's 2%), at worst 31% high or 66% low, and the top frequency 3%. Across 120 crystals, r²SCAN's static permittivity was typically 4% off below 20, and 21% above. Our DFT code gives the electrons' response and force constants. A repeat uses VASP. Our own scripts take slopes where runs give only forces or Berry phases, impose symmetry and sum rules, find the modes, and apply Gonze and Lee's formulas."}, "notes": ["Our DFT code calculated the response to a field and the vibrations at Γ by perturbation theory in PBE, for the relaxed crystal."], "values": {"electronic_permittivity": 2.71, "static_permittivity": 5.7, "refractive_index": 1.646, "birefringence": 0, "lowest_optical_vibration_at_Γ_in_cm⁻¹": 65, "highest_vibration_at_Γ_without_the_longitudinal_shift_in_cm⁻¹": 65, "highest_vibration_at_Γ_with_the_longitudinal_shift_in_cm⁻¹": 94}, "structure": {"cell": {"a": 7.488}, "sites": [["Rb", "4a", 0, 0, 0], ["I", "4b", 0.5, 0.5, 0.5]], "relaxed_in": "PBE", "starting_structure": "a measured one from the Crystallography Open Database"}, "notes_on_the_results": {"notes": ["Electronic permittivity ε∞, with the ions held: 2.71. Well below the gap and above the vibrations, the mean gives a refractive index of 1.646.", "Born charges in e, as means over directions: Rb +1.17, I −1.17.", "Static permittivity, with the ions free and the cell held: 5.72. The ions' part comes from the vibration at 65 cm⁻¹, whose kinetic energy is 60% Rb and 40% I.", "Optical vibrations at Γ, without the longitudinal shift, in cm⁻¹: 65* (×3). Those marked * are infrared-active. With the field that a long polar wave brings, the highest frequency in any direction is 94 cm⁻¹."]}, "run_times": {"this_calculation": ["Our DFT code, PBE DFPT Γ-point phonons, permittivity and Born charges with their ground state (2 atoms, 5×5×5 k-mesh, 6×6×6 k-mesh for the field's response in a reduced basis): 11 s on 4 vCPUs (Intel Xeon)."]}}